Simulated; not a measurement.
{"formula": "CaCd2F6", "space_group": "P4_2/mnm", "property": "relaxed structure and formation energy", "method": {"name": "r²SCAN", "program": "dft", "known_error": "On oxides and halides in our tests, it missed measured formation enthalpies by 0.07 eV per atom and volumes by 1% on average. Its competing phases and elements may have used any of our builds. Put on one zero, their energies agreed within 0.13 meV per atom in nine of ten, but about one magnetic run in fifty ended in another state."}, "notes": ["A learned potential took the relaxation's first steps, and DFT finished it. No distortion of lower symmetry was looked for, except any that an order of spins or orbitals brings, so the crystal may be unstable against one.", "The hull is built from a list of measured and predicted phases of these elements, in the same method. Most of those were relaxed by a learned potential and then loosely by DFT, which in a few left the potential's cell as it was.", "A label such as F1 counts that element's sites, in the structure's order.", "The formation energy is relative to fcc Ca, hcp Cd and F₂ molecules.", "Our list of phases has no other structure of this formula, so none was compared.", "The gap of a halide in r²SCAN is typically 25 to 35% too narrow, by our tests."], "structure": {"cell": {"a": 5.125, "c": 10.593}, "sites": [["Ca", "2a", 0, 0, 0], ["Cd", "4e", 0, 0, 0.3332], ["F", "4f", 0.3086, 0.3086, 0], ["F", "8j", 0.3058, 0.3058, 0.3324]], "relaxed_in": "r²SCAN", "before_relaxation": {"source": "a calculated one from the Alexandria database", "space_group": "P4_2/mnm", "cell": {"a": 5.218, "c": 10.718}, "sites": [["Ca", "2a", 0, 0, 0], ["Cd", "4e", 0, 0, 0.3333], ["F", "4f", 0.3075, 0.3075, 0], ["F", "8j", 0.3061, 0.3061, 0.3331]]}}, "values": {"formation_energy_eV_per_atom": -3.018, "energy_above_hull_meV_per_atom": 60, "cohesive_energy_eV_per_atom": 4.07, "band_gap_eV": 4.58, "gap_is_direct": false, "least_direct_gap_eV": 4.88, "density_g_per_cm3": 4.52, "volume_Å3_per_atom": 15.46, "magnetic_order": "none", "dimensions_of_bonding": 3, "is_polar": false, "nearest_neighbours_Å": {"Cd–F": 2.22, "Ca–F": 2.24}, "neighbours": {"Ca": "6 F (2 at 2.24 and 4 at 2.27 Å) [CaF₆ octahedron, angles 77 to 103°]", "Cd": "6 F (2 at 2.22 and 4 at 2.25 Å) [CdF₆ octahedron, angles 76 to 103°]", "F1": "1 Ca at 2.24 Å and 2 Cd at 2.25 Å", "F2": "2 Cd at 2.22 and 2.25 Å and 1 Ca at 2.27 Å"}, "shortest_distances_of_other_pairs_Å": {"Ca–Cd": 3.53, "Cd–Cd": 3.53}, "lowest_mixture_of_other_formulas": [{"formula": "CdF2", "space_group": "Fm-3m", "share_of_atoms": 0.667, "formation_energy_eV_per_atom": -2.495, "structure_is_from": "the Materials Project"}, {"formula": "CaF2", "space_group": "Fm-3m", "share_of_atoms": 0.333, "formation_energy_eV_per_atom": -4.245, "structure_is_from": "the Materials Project"}], "energy_above_that_mixture_meV_per_atom": 60}, "notes_on_the_results": {"notes": ["Through its 6 F, Ca shares edges with 2 Cd, and corners with 8 Cd. Through its 6 F, Cd shares edges with 1 Ca and 1 Cd, and corners with 4 Ca and 4 Cd (Cd–F–Cd 129°).", "The relaxed crystal is itself among the listed phases, one from Alexandria.", "No moments survive from a start with parallel spins.", "The band gap is indirect, from a point near k = (0.24, 0.24, 0) to Γ. The least direct gap lies at a point near k = (0.04, 0.04, 0). Here k is in the reciprocal axes of the conventional cell."]}, "run_times": {"relaxation_and_ground_state": ["The learned potential PET-MAD, first guess at the structure, which DFT may not use (18 atoms): 9 s on 4 vCPUs (AMD EPYC).", "r²SCAN single point, 2 runs (18 atoms): 17 s (150 k-points) and 20 s (75 k-points, spin-polarised) on 4 vCPUs (Intel Xeon).", "r²SCAN relaxation (18 atoms, 75 k-points, 5 steps): 5 s on 16 vCPUs (AMD EPYC).", "r²SCAN single point with band energies (18 atoms, 75 k-points, bands at 44 k-points): 11 s on 16 vCPUs (Intel Xeon).", "r²SCAN single point with band energies, 2 runs (18 atoms, 75 k-points, bands at 10 k-points): 12 to 13 s each on 4 vCPUs (Intel Xeon).", "Together these used 9.0 vCPU-minutes."]}}